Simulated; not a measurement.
{"formula": "CoRh2Se4", "space_group": "C2/m", "property": "surface energy and work function", "of": {"face": "(0 0 1)", "terminations": ["Rh, with Se at 1.07 Å beneath it as cut", "Se, with Co at 0.19 Å beneath it as cut"]}, "method": {"name": "r²SCAN on a slab", "program": "dft", "known_error": "In our r²SCAN tests on four faces of Fe and Ni, work functions were 0.25 to 1.0 eV too low, and Fe's mean surface energy matched measurement; other magnets' are untested."}, "notes": ["The slab was started in the crystal's magnetic order, and no other was tried at the face.", "The surface stress is rough: in our test on one face of a metal, it went from 0.8 to 1.9 N/m with the mesh and the thickness.", "The moments are sizes, for each element's outermost atoms, however deep those lie. Each is within a sphere whose radius is about 0.4 of its atom's shortest bond, so a change in that bond at the face changes the value by that alone.", "The cut breaks 12.8 Rh–Se (2.55 to 2.56 Å), 4.3 Co–Rh (2.75 Å) and 4.3 Co–Se (2.54 Å) bonds per nm², for the two new faces together.", "The slab's two sides differ, so its energy and stress are their means, and any pair of numbers is in the order of the terminations.", "The slab is bare and stoichiometric. A learned potential (PET-OMat) chose its cut and starting positions, from which r²SCAN relaxed it, with its middle held. A reconstruction may have been missed, and no other thickness was tried.", "The remaining notes are on the crystal's structure and ground state.", "A real form can lie above another if it is made at high pressure or temperature. DFT can also misrank two forms, as r²SCAN puts rutile above anatase, and hcp Co above bcc.", "A non-collinear magnetic order, of which none was calculated, may be lower.", "r²SCAN can give a metal moments that are too large, or that the real one lacks, and can choose the wrong order."], "caution": "The crystal's structure or ground state is in some doubt; see the notes after the results.", "values": {"mean_surface_energy_J_per_m2": 0.98, "work_function_eV": [4.98, 5.5], "mean_tensile_surface_stress_averaged_over_directions_N_per_m": 1.8, "outer_atoms_move_out_from_slab_middle_A": [{"Rh": -0.92}, {"Se": 0.04}], "moment_within_spheres_of_topmost_atoms_μB": [{"Co": 2.13}, {"Co": 1.85}], "their_moment_within_spheres_in_the_crystal_μB": [{"Co": 2.19}, {"Co": 2.19}]}, "structure": {"cell": {"a": 12.608, "b": 3.728, "c": 6.479, "beta": 121.24}, "sites": [["Co", "2a", 0, 0, 0], ["Rh", "4i", 0.2553, 0, 0.265], ["Se", "4i", 0.1294, 0, 0.4578], ["Se", "4i", 0.3689, 0, 0.034]], "relaxed_in": "r²SCAN", "starting_structure": "a calculated one from the Materials Project", "slab": {"atoms": 28, "thickness_A": 11.1, "surface_cell": {"a": 6.58, "b": 7.46, "gamma": 73.4}}}, "ground_state": {"method": "r²SCAN", "program": "dft", "energy_above_hull_meV_per_atom": 34, "magnetic_order": "antiferromagnetic"}, "notes_on_the_results": {"notes": ["Another cut of this face gives 0.94 J/m², as the mean of its two sides.", "The remaining notes are on the crystal's structure and ground state.", "The crystal lies 34 meV per atom above another structure of this formula, one from our own calculations in space group Fd-3m.", "The ground state's bands, in r²SCAN, touch or overlap only slightly, and that functional can close a real gap."]}, "run_times": {"this_property": ["The learned potential PET-OMat, first guess at the structure, which DFT may not use (14 atoms): 12 s on 4 vCPUs (AMD EPYC).", "The learned potential PET-OMat, screening and relaxations of candidate slabs, 3 runs (at most 96 atoms): from 61 s (1 face) to 5.9 min (16 faces) on 16 vCPUs, summing to 8.1 min.", "r²SCAN relaxation in a fixed cell, 5 runs (28 atoms, spin-polarised, cell with vacuum): from 62 s (30 k-points, 7 steps) to 6.5 min (30 k-points, 15 steps) on 16 vCPUs (AMD EPYC), summing to 13 min.", "r²SCAN single point, 8 runs (spin-polarised): from 78 s (14 atoms, 832 k-points) to 3.1 min (28 atoms, 72 k-points, cell with vacuum) on 16 vCPUs (AMD EPYC), summing to 16 min.", "r²SCAN single point with band energies (28 atoms, 64 k-points, bands at 20 k-points, spin-polarised, cell with vacuum): 3.5 min on 16 vCPUs (AMD EPYC).", "Together these used 11 vCPU-hours.", "These runs were for 5 cuts of its faces together."]}}